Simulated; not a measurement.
{"formula": "CuZnP2O7", "space_group": "P-1", "property": "magnetic ordering temperature, exchange couplings and magnons", "method": {"name": "r²SCAN+U (U = 3 eV on Cu) fit to collinear orders' energies, with a classical Monte Carlo", "program": "The DFT code and UppASD 6.0.2", "known_error": "Our tests had too few crystals with such spins to give its error."}, "notes": ["The couplings are from the energies of collinear orders, with the relaxed crystal held. 22 runs were made, in cells of up to 44 atoms. The k-meshes have 24 to 48 points.", "The magnons are from linear spin-wave theory without anisotropy.", "Without a U, this fit gave KCuF₃ five times its measured temperature, so with spins on Cu its temperatures may be far too high.", "The Curie–Weiss temperature is much rougher than an ordering temperature, and can have the wrong sign where couplings compete.", "A coupling's neighbours are the number of such pairs that an atom of its first site has, on average.", "With the same couplings, quantum spins S would have mean-field and Curie–Weiss temperatures (S + 1)/S times as large as these classical ones.", "With a U the couplings and magnons may still be too strong. Classical spins order too low, which can hide that in the temperature.", "The remaining notes are on the crystal's structure and ground state.", "In our tests on ten oxides and oxychlorides of divalent Cu, the gap in r²SCAN with a U missed measured ones by 0.4 eV on average, and was from 1.0 too narrow to 0.4 too wide.", "r²SCAN+U can choose the wrong magnetic order, or give one to a crystal that really has none."], "caution": "Some of these results are doubtful; see the notes after them.", "values": {"neel_temperature_K": 8.0, "mean_field_temperature_K": 14, "curie_weiss_temperature_K": -13, "model_keeps_the_order": true, "magnon_bandwidth_meV": 7.6, "fastest_magnon_speed_km_per_s": 5.5, "slowest_magnon_speed_km_per_s": 0.76, "mean_spins_with_what_they_induce_μB": {"Cu": 1.0}, "chief_couplings": [{"pair": "Cu–Cu", "distance_Å": 3.22, "neighbours": 1, "spins": "opposed", "J_meV": -0.05}, {"pair": "Cu–Cu", "distance_Å": 5.28, "neighbours": 1, "spins": "parallel", "J_meV": -0.03}, {"pair": "Cu–Cu", "distance_Å": 5.31, "neighbours": 1, "spins": "opposed", "J_meV": -0.03}, {"pair": "Cu–Cu", "distance_Å": 5.51, "neighbours": 1, "spins": "parallel", "J_meV": 0.06}, {"pair": "Cu–Cu", "distance_Å": 5.64, "neighbours": 1, "spins": "parallel", "J_meV": 0.08}, {"pair": "Cu–Cu", "distance_Å": 6.08, "neighbours": 2, "spins": "opposed", "J_meV": -1.23}, {"pair": "Cu–Cu", "distance_Å": 6.29, "neighbours": 2, "spins": "opposed", "J_meV": -0.49}]}, "structure": {"cell": {"a": 6.081, "b": 6.286, "c": 7.078, "alpha": 69.54, "beta": 76.26, "gamma": 80.81}, "sites": [["Cu", "2i", 0.1605, 0.0937, 0.2774], ["Zn", "2i", 0.4406, 0.2846, 0.6999], ["P", "2i", 0.0988, 0.6396, 0.1738], ["P", "2i", 0.3426, 0.7898, 0.7349], ["O", "2i", 0.1001, 0.3952, 0.3097], ["O", "2i", 0.1322, 0.246, 0.8682], ["O", "2i", 0.1547, 0.9498, 0.6417], ["O", "2i", 0.2338, 0.785, 0.2348], ["O", "2i", 0.2485, 0.6231, 0.9553], ["O", "2i", 0.4572, 0.6301, 0.6138], ["O", "2i", 0.4887, 0.0675, 0.2425]], "relaxed_in": "r²SCAN+U (U = 3 eV on Cu)", "starting_structure": "a calculated one from the Alexandria database"}, "ground_state": {"method": "r²SCAN+U", "program": "dft", "energy_above_hull_meV_per_atom": 10, "magnetic_order": "antiferromagnetic"}, "notes_on_the_results": {"notes": ["They are fitted to E = −Σ J e·e over pairs of unit vectors, so a positive J favours parallel spins. There are 7 couplings, out to 6.3 Å, which take in those of longer bonds. The fit misses the energies by 0.02 meV per spin, where those energies span 3.6 meV per spin.", "All of one atom's couplings add up to: Cu +3.63 meV. In such a sum each counts as positive where it favours this order. In the model, parallel spins lie 3.5 meV per spin above this order, with the structure held.", "In the model this order is stable against every small turn, so no spiral, canting or other order lies lower.", "In one direction its order has next to no stiffness, since its layers or chains are hardly coupled or since couplings cancel, and a lone layer or chain of such spins never quite orders. So the Monte Carlo's figure is only an estimate: the temperature at which the order spreads across the finite sample that was simulated, or across one of its layers. Whether and where the real crystal orders would depend on its anisotropy and on quantum fluctuations, which are left out.", "The remaining notes are on the crystal's structure and ground state.", "The crystal lies 10 meV per atom above another structure of this formula, one from the Materials Project in space group P-1 too but with its atoms arranged differently."]}, "run_times": {"this_property": ["r²SCAN+U single point, 22 runs (spin-polarised): from 12 s (22 atoms, 48 k-points) to 25 s (44 atoms, 24 k-points) on 16 vCPUs, summing to 6.7 min.", "UppASD, classical Heisenberg Monte Carlo temperature scan with the model's ground state and spin waves (4 spins and 18 couplings per cell, supercells of some thousands of spins): 42 s on 16 vCPUs (AMD EPYC).", "Together these used 2.0 vCPU-hours."]}}